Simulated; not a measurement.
{"formula": "YSc2Cu2", "space_group": "Cmcm", "property": "relaxed structure and formation energy", "method": {"name": "r²SCAN", "program": "dft", "known_error": "On alloys and other crystals with few anions or none in our tests, it missed measured formation enthalpies by 0.05 eV per atom and volumes by 1.5% on average. Its competing phases and elements may have used any of our builds. Put on one zero, their energies agreed within 0.13 meV per atom in nine of ten, but about one magnetic run in fifty ended in another state."}, "notes": ["A learned potential took the relaxation's first steps, and DFT finished it. No distortion of lower symmetry was looked for, except any that an order of spins or orbitals brings, so the crystal may be unstable against one.", "The hull is built from a list of measured and predicted phases of these elements, in the same method. Most of those were relaxed by a learned potential and then loosely by DFT, which in a few left the potential's cell as it was.", "In our tests the cohesive energies of 22 transition metals missed by 0.4 eV per atom on average, and a compound carries its elements' errors in proportion.", "The states at the Fermi level are averaged over about 0.1 eV.", "A label such as Sc1 counts that element's sites, in the structure's order.", "The formation energy is relative to hcp Y (ferromagnetic in r²SCAN, unlike the real metal; the moments lower that metal by about 40 meV per Y atom), hcp Sc (ferromagnetic in r²SCAN, unlike the real metal; the moments lower that metal by about 40 meV per Sc atom) and fcc Cu.", "Our list of phases has no other structure of this formula, so none was compared."], "values": {"formation_energy_eV_per_atom": -0.159, "energy_above_hull_meV_per_atom": 62, "cohesive_energy_eV_per_atom": 4.15, "band_gap_eV": 0.0, "states_at_fermi_level_per_eV_per_atom": 0.88, "unenhanced_sommerfeld_coefficient_mJ_per_K2_per_mol_of_atoms": 2.07, "density_g_per_cm3": 5.08, "volume_Å3_per_atom": 20.01, "magnetic_order": "none", "dimensions_of_bonding": 3, "is_polar": false, "nearest_neighbours_Å": {"Sc–Cu": 2.71, "Y–Cu": 2.94}, "neighbours": {"Y": "6 Cu (4 at 2.94 and 2 at 2.99 Å), 6 Sc (2 at 3.28, 2 at 3.37 and 2 at 3.60 Å) and 2 Y at 3.34 Å", "Sc1": "2 Cu at 2.78 Å (74° apart), 6 Sc (4 at 3.10 and 2 at 3.34 Å) and 4 Y (2 at 3.28 and 2 at 3.60 Å)", "Sc2": "8 Cu (2 at 2.71, 2 at 2.87 and 4 at 2.94 Å), 4 Sc (2 at 3.32 and 2 at 3.34 Å) and 2 Y at 3.37 Å", "Cu1": "4 Sc (2 at 2.78 and 2 at 2.87 Å) and 4 Y at 2.94 Å", "Cu2": "6 Sc (2 at 2.71 and 4 at 2.94 Å), 2 Y at 2.99 Å and 4 Cu (2 at 3.14 and 2 at 3.34 Å)"}, "lowest_mixture_of_other_formulas": [{"formula": "Sc2Cu", "space_group": "Pnma", "share_of_atoms": 0.6, "formation_energy_eV_per_atom": -0.205, "structure_is_by_analogy": true}, {"formula": "YCu", "space_group": "Pnma", "share_of_atoms": 0.4, "formation_energy_eV_per_atom": -0.242, "structure_is_from": "the Materials Project"}], "energy_above_that_mixture_meV_per_atom": 62}, "structure": {"cell": {"a": 3.341, "b": 24.744, "c": 4.84}, "sites": [["Y", "4c", 0, 0.1409, 0.25], ["Sc", "4c", 0, 0.7699, 0.25], ["Sc", "4c", 0, 0.9541, 0.25], ["Cu", "4c", 0, 0.3597, 0.25], ["Cu", "4c", 0, 0.5406, 0.25]], "relaxed_in": "r²SCAN", "before_relaxation": {"source": "a calculated one from the Alexandria database", "space_group": "Cmcm", "cell": {"a": 3.347, "b": 24.856, "c": 4.872}, "sites": [["Y", "4c", 0, 0.1419, 0.25], ["Sc", "4c", 0, 0.7682, 0.25], ["Sc", "4c", 0, 0.9537, 0.25], ["Cu", "4c", 0, 0.3584, 0.25], ["Cu", "4c", 0, 0.5408, 0.25]]}}, "notes_on_the_results": {"notes": ["No lower state came from starting with parallel or opposed spins."]}, "run_times": {"relaxation_and_ground_state": ["The learned potential PET-MAD, first guess at the structure, which DFT may not use (10 atoms): 12 s on 4 vCPUs (AMD EPYC).", "r²SCAN single point, 3 runs (10 atoms): from 21 s (60 k-points, spin-polarised) to 39 s (450 k-points) on 4 vCPUs (AMD EPYC), summing to 83 s.", "r²SCAN single point, 8 runs (spin-polarised, light settings): from 11 s (10 atoms, 288 k-points) to 50 s (20 atoms, 144 k-points) on 16 vCPUs (AMD EPYC), summing to 3.3 min.", "r²SCAN relaxation (10 atoms, 336 k-points, 5 steps): 15 s on 16 vCPUs (AMD EPYC).", "r²SCAN single point with band energies (10 atoms, 336 k-points, bands at 227 k-points): 15 s on 16 vCPUs (AMD EPYC).", "Together these used 67 vCPU-minutes."]}}